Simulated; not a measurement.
{"material": "Sc4BCl6", "space_group": "Pbam (55)", "method": "Plane-wave PAW DFT in our DFT code, on a perfect, fully ordered crystal, which may really be disordered, or stable only at another pressure or temperature. The main method, r²SCAN, relaxed it at 0 K within its space group, and searched its primitive cell for a lower electronic or magnetic state. Its Fermi surface is in r²SCAN, PBEsol, LAK (the meta-GGA of Lebeda, Aschebrock and Kümmel) and HSE06, all from that structure and any moments, with no further search. Spin–orbit coupling is left out unless it's named. The interpolated bands were cut into sheets at a row of energies, for a thermal mean at 295 K, and Chambers's formula was summed over the electrons' semiclassical orbits on them, without magnetic breakdown. Except in any section on phonons, the scattering isn't calculated. Every state is assumed to have either the same mean free path λ or the same relaxation time, whose size then cancels from the weak-field Hall coefficient. The Hall tensors for assumed scattering in r²SCAN, PBEsol, LAK and HSE06, at 295 and 0 K, and any bands' parts of them, come instead from further runs, in which our own code summed the weak-field limit of Chambers's formula over the sheets' triangles, with no orbits. Those sheets were cut at the usual accuracy.", "definitions": "The Hall tensor R is that of E = (R B) × J, and is negative for electrons. Its mean is a third of its trace. The Hall density is 1/|eR|, from that mean, and counts the carriers only for a single round pocket. ρλ is the resistivity times an equal path, and its mean is that of the mean conductivity. The Hall mobility is the size of the mean R over the mean resistivity, so in an anisotropic metal it mixes directions. It's left out where the anisotropy is extreme, or puts it above the mobility for every choice of axes. The ballistic conductance is per area of the named plane. x lies along a, y in the plane of a and b, and z at right angles to both.", "tests": "Our tests, as shares of a Hall tensor's largest component (or of 0.5e-10 m³/C, if that is more), for assumed scattering: in the main method, finer meshes and sheets moved about 4,000 metals' tensors at 0 K by a median 0.3%, about one in 100 by over 10%, and the worst by 56%. Our own sum over the triangles stands in for the orbits where the usual sheets failed, where ρλ differs over tenfold between directions, or where the tensors at 0 and 295 K lie very far apart. In PBEsol, VASP with BoltzTraP2 repeated 131 cells of up to 8 atoms within a median 2.5% for equal paths and 5% for equal times, though a tenth were over about 20% off, and the worst 73%. The finer settings moved the mean transverse magnetoresistance at 100 T nm by a median 0.3% of itself and up to 20%, where it's over 0.001%. HSE06's k-mesh is twice as coarse as the others', and neither it nor the phonons' meshes were tested.", "lab_check": "Our Hall coefficients missed their lab check, which was fixed beforehand for equal paths. In 15 nonmagnetic compounds at room temperature, two of them silicides and none an aluminide, the main method's differed from the measured ones by a median 59%, with one sign wrong, and 5 of 14 elements' signs were wrong too. For equal times the compounds' differed by 57%, with no sign wrong. With the phonons' own scattering they differed by 39%, with no sign wrong, in the 14 that gave a value. Most of the measurements are of films or were read off figures, and three doubtful ones were left out. Other studies of three of our worst misses, which we looked for only afterwards, differ from those used by up to tenfold and lie nearer to ours, so these figures may overstate our errors up to twofold.", "doubts": ["Some of these results are doubtful; see the notes after them."], "with_the_phonons'_scattering": "Its phonons weren't calculated, so its stability is unchecked too.", "Hall_coefficient_at_295_K_for_assumed_scattering_1e-10_m3_C": {"r²SCAN": {"equal_mean_free_paths": {"field along a": -15.4, "field along b": -15.7, "field along c": -104.0, "mean": -45.2}, "equal_relaxation_times": {"field along a": -13.7, "field along b": -13.7, "field along c": -98.5, "mean": -42.0}}, "PBEsol": {"equal_mean_free_paths": {"field along a": -14.4, "field along b": -14.9, "field along c": -63.7, "mean": -31.0}, "equal_relaxation_times": {"field along a": -12.5, "field along b": -12.5, "field along c": -59.7, "mean": -28.2}}, "LAK": {"equal_mean_free_paths": {"field along a": -16.2, "field along b": -16.4, "field along c": -131.0, "mean": -54.5}, "equal_relaxation_times": {"field along a": -13.8, "field along b": -13.9, "field along c": -123.0, "mean": -50.1}}, "HSE06": {"equal_mean_free_paths": {"field along a": -24.2, "field along b": -24.3, "field along c": -316.0, "mean": -122.0}, "equal_relaxation_times": {"field along a": -16.4, "field along b": -16.5, "field along c": -305.0, "mean": -113.0}}}, "its_mean_for_equal_paths": {"sign": "All 4 methods with a value have it negative, though they share that assumption.", "range_across_methods_1e-10_m3_C": 91.0, "as_percent_of_their_mean_size": 140.0}, "from_that_mean": {"r²SCAN": {"sign": "as of electrons", "Hall_density_1e22_per_cm3": 0.138, "Hall_density_per_atom": 0.0331}, "PBEsol": {"sign": "as of electrons", "Hall_density_1e22_per_cm3": 0.201, "Hall_density_per_atom": 0.0482, "Hall_mobility_for_each_nm_of_path_cm2_V_s": 6.03}, "LAK": {"sign": "as of electrons", "Hall_density_1e22_per_cm3": 0.115, "Hall_density_per_atom": 0.0274}, "HSE06": {"sign": "as of electrons", "Hall_density_1e22_per_cm3": 0.0514, "Hall_density_per_atom": 0.0123}}, "by_band_in_r²SCAN_for_equal_paths": {"about": "The bands near the Fermi level, upwards in energy, but for those with next to no part. Two that a screw axis sticks together on a face of the zone count as one.", "bands": [{"percent_of_the_conductivity": 75.2, "part_of_the_mean_Hall_coefficient_1e-10_m3_C": -0.16}, {"percent_of_the_conductivity": 24.8, "part_of_the_mean_Hall_coefficient_1e-10_m3_C": -45.0}]}, "magnetoresistance": {"about": "The rise of the resistivity in a field, in % and to no finer than 0.001, for equal paths. It depends only on the field times the path. A mean is over fields and currents along x, y and z. These values have no lab check.", "transverse_mean": {"r²SCAN": {"100 T nm": 0.3, "1000 T nm": 19.0}, "PBEsol": {"100 T nm": 0.39, "1000 T nm": 21.0}, "LAK": {"100 T nm": 0.28, "1000 T nm": 19.0}, "HSE06": {"100 T nm": 0.4, "1000 T nm": 28.0}}, "longitudinal_mean": {"r²SCAN": {"100 T nm": 0.16, "1000 T nm": 5.5}, "PBEsol": {"100 T nm": 0.26, "1000 T nm": 9.6}, "LAK": {"100 T nm": 0.12, "1000 T nm": 4.0}, "HSE06": {"100 T nm": 0.095, "1000 T nm": 2.5}}, "in_r²SCAN_at_100_T_nm": {"field along x": {"current along x": 0.24, "current along y": 0.65, "current along z": 0.019}, "field along y": {"current along x": 0.52, "current along y": 0.23, "current along z": 0.017}, "field along z": {"current along x": 0.3, "current along y": 0.28, "current along z": 0.003}}}, "Fermi_surface": {"r²SCAN": {"rho_lambda_1e-16_ohm_m2": {"along a": 233.0, "along b": 219.0, "along c": 21.1, "mean": 53.3}, "mean_speed_1e5_m_s": 2.53, "ballistic_conductance_1e15_S_m2": {"(001)": 0.25, "(100)": 0.0392, "(010)": 0.0422, "(110)": 0.0451, "(101)": 0.24, "(011)": 0.241, "(111)": 0.232}}, "PBEsol": {"rho_lambda_1e-16_ohm_m2": {"along a": 209.0, "along b": 195.0, "along c": 20.6, "mean": 51.4}, "mean_speed_1e5_m_s": 2.52, "ballistic_conductance_1e15_S_m2": {"(001)": 0.257, "(100)": 0.0439, "(010)": 0.0474, "(110)": 0.0515, "(101)": 0.247, "(011)": 0.248, "(111)": 0.239}}, "LAK": {"rho_lambda_1e-16_ohm_m2": {"along a": 255.0, "along b": 239.0, "along c": 21.3, "mean": 54.6}, "mean_speed_1e5_m_s": 2.56, "ballistic_conductance_1e15_S_m2": {"(001)": 0.246, "(100)": 0.036, "(010)": 0.0386, "(110)": 0.041, "(101)": 0.236, "(011)": 0.237, "(111)": 0.228}}, "HSE06": {"rho_lambda_1e-16_ohm_m2": {"along a": 416.0, "along b": 388.0, "along c": 23.1, "mean": 62.1}, "mean_speed_1e5_m_s": 3.02, "ballistic_conductance_1e15_S_m2": {"(001)": 0.223, "(100)": 0.0247, "(010)": 0.0262, "(110)": 0.0271, "(101)": 0.215, "(011)": 0.215, "(111)": 0.207}}}, "at_0_K": {"Hall_coefficient_1e-10_m3_C": {"r²SCAN": {"equal_mean_free_paths": {"field along a": -15.1, "field along b": -15.3, "field along c": -131.0, "mean": -53.7}, "equal_relaxation_times": {"field along a": -13.5, "field along b": -13.5, "field along c": -116.0, "mean": -47.5}}, "PBEsol": {"equal_mean_free_paths": {"field along a": -14.3, "field along b": -14.7, "field along c": -99.4, "mean": -42.8}, "equal_relaxation_times": {"field along a": -12.3, "field along b": -12.2, "field along c": -77.2, "mean": -33.9}}, "LAK": {"equal_mean_free_paths": {"field along a": -15.8, "field along b": -15.9, "field along c": -154.0, "mean": -62.1}, "equal_relaxation_times": {"field along a": -13.6, "field along b": -13.7, "field along c": -141.0, "mean": -56.0}}, "HSE06": {"equal_mean_free_paths": {"field along a": -20.0, "field along b": -20.1, "field along c": -366.0, "mean": -135.0}, "equal_relaxation_times": {"field along a": -16.1, "field along b": -16.2, "field along c": -346.0, "mean": -126.0}}}, "largest_change_of_a_component_with_finer_meshes_and_sheets_in_r²SCAN": {"equal_mean_free_paths": {"1e-10_m3_C": 0.28, "percent_of_the_largest_component": 0.2}, "equal_relaxation_times": {"1e-10_m3_C": 0.24, "percent_of_the_largest_component": 0.2}}}, "copper_calculated_likewise": {"Hall_coefficient_at_295_K_1e-10_m3_C": {"with_the_phonons'_scattering": {"r²SCAN": -0.399, "PBEsol": -0.389, "RPBE": -0.477}, "equal_mean_free_paths": {"r²SCAN": -0.357, "PBEsol": -0.358, "LAK": -0.35, "HSE06": -0.375}, "equal_relaxation_times": {"r²SCAN": -0.452, "PBEsol": -0.453, "LAK": -0.444, "HSE06": -0.472}}, "transverse_magnetoresistance_at_100_T_nm_percent": {"r²SCAN": 0.027, "PBEsol": 0.027, "LAK": 0.027, "HSE06": 0.028}}, "structure_in_r²SCAN": {"conventional_cell": {"lengths_A": [11.9894, 12.1916, 3.6005], "angles_deg": [90.0, 90.0, 90.0]}, "primitive_vectors_A": [[11.9894, 0.0, 0.0], [0.0, 12.1916, 0.0], [0.0, 0.0, 3.6005]], "fractional_sites": [["Sc", 0.131, 0.1412, 0.0], ["Sc", 0.869, 0.8588, 0.0], ["Sc", 0.369, 0.6412, 0.0], ["Sc", 0.631, 0.3588, 0.0], ["Sc", 0.0994, 0.9107, 0.5], ["Sc", 0.9006, 0.0893, 0.5], ["Sc", 0.4006, 0.4107, 0.5], ["Sc", 0.5994, 0.5893, 0.5], ["B", 0.0, 0.0, 0.0], ["B", 0.5, 0.5, 0.0], ["Cl", 0.2182, 0.8049, 0.0], ["Cl", 0.7818, 0.1951, 0.0], ["Cl", 0.2818, 0.3049, 0.0], ["Cl", 0.7182, 0.6951, 0.0], ["Cl", 0.034, 0.2575, 0.5], ["Cl", 0.966, 0.7425, 0.5], ["Cl", 0.466, 0.7575, 0.5], ["Cl", 0.534, 0.2425, 0.5], ["Cl", 0.2424, 0.5568, 0.5], ["Cl", 0.7576, 0.4432, 0.5], ["Cl", 0.2576, 0.0568, 0.5], ["Cl", 0.7424, 0.9432, 0.5]]}, "notes_on_the_results": {"doubts": ["In HSE06 the program warned of a possible lower state, with a gap or unpaired spins, though true metals can get that warning too. None was searched for.", "In r²SCAN its ρλ differs 11-fold between directions, so a polycrystal's Hall coefficient can lie far from this mean."]}, "run_times": ["r²SCAN relaxation of the crystal, with a search for lower electronic states, in our DFT code (22 atoms): 267 s on 32 vCPUs (AMD EPYC).", "r²SCAN Fermi sheets at 295 K, with their orbits in a magnetic field, in our DFT code (22 atoms): 62 s on 16 vCPUs (AMD EPYC).", "r²SCAN Fermi sheets at 0 K, with their orbits in a magnetic field, in our DFT code, 2 runs (22 atoms): 75 to 103 s each on 16 vCPUs (AMD EPYC, Intel Xeon).", "PBEsol Fermi sheets at 295 K, with their orbits in a magnetic field, in our DFT code (22 atoms): 72 s on 16 vCPUs (AMD EPYC).", "PBEsol Fermi sheets at 0 K, with their orbits in a magnetic field, in our DFT code (22 atoms): 214 s on 16 vCPUs (Intel Xeon).", "LAK Fermi sheets at 295 K, with their orbits in a magnetic field, in our DFT code (22 atoms): 110 s on 16 vCPUs (Intel Xeon).", "LAK Fermi sheets at 0 K, with their orbits in a magnetic field, in our DFT code (22 atoms): 96 s on 16 vCPUs (Intel Xeon).", "HSE06 Fermi sheets at 295 K, with their orbits in a magnetic field, in our DFT code (22 atoms): 203 s on 16 vCPUs (AMD EPYC).", "HSE06 Fermi sheets at 0 K, with their orbits in a magnetic field, in our DFT code (22 atoms): 292 s on 16 vCPUs (Intel Xeon).", "r²SCAN Fermi sheets at 295 K, for the sum over their triangles, in our DFT code (22 atoms): 112 s on 16 vCPUs (AMD EPYC).", "PBEsol Fermi sheets at 295 K, for the sum over their triangles, in our DFT code (22 atoms): 177 s on 16 vCPUs (Intel Xeon).", "LAK Fermi sheets at 295 K, for the sum over their triangles, in our DFT code (22 atoms): 375 s on 16 vCPUs (Intel Xeon).", "HSE06 Fermi sheets at 295 K, for the sum over their triangles, in our DFT code (22 atoms): 491 s on 16 vCPUs (AMD EPYC).", "r²SCAN Fermi sheets at 0 K, for the sum over their triangles, in our DFT code (22 atoms): 197 s on 16 vCPUs (Intel Xeon)."]}